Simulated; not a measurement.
{"formula": "Lu(SeO3)F", "space_group": "P2_1/m", "property": "point defect", "of": {"defect": "Zr on Lu's site"}, "method": {"name": "r²SCAN supercell at one k-point, searched from several starting structures in PBEsol, corrected for its size, and set against HSE06's band edges", "program": "VASP 6.6.1, with our DFT code for the band edges and the permittivity, and pydefect 0.10.1 for the correction"}, "notes": ["Charges from +1 to −1 were calculated, in a supercell of 48 atoms whose images lie 9.5 Å apart. There, at one mean-value k-point, away from Γ, VASP relaxed twelve defect structures with PBEsol, and then, with r²SCAN, the best at each charge that the defect held. A relaxation stops, often at its first step in the second functional, once it is predicted to gain under 4 meV more in the first or 8 meV in the second, and that gain is counted. One that runs out of steps may have up to 50 meV left. The size correction (after Kumagai and Oba) uses a static permittivity of 4.9 to 10.1 by axis.", "Only the nearest neighbours are listed, so longer bonds may be left out.", "The remaining notes are on the crystal's structure and ground state.", "The gap in r²SCAN is typically 20 to 30% too narrow, by our tests."], "caution": "Some of these results are doubtful; see the notes after them.", "structure": {"cell": {"a": 4.304, "b": 6.89, "c": 6.485, "beta": 95.08}, "sites": [["Lu", "2e", 0.0382, 0.25, 0.129], ["Se", "2e", 0.8181, 0.25, 0.6472], ["O", "2e", 0.0809, 0.25, 0.4732], ["O", "4f", 0.0499, 0.5725, 0.1796], ["F", "2e", 0.5372, 0.25, 0.1368]], "relaxed_in": "r²SCAN", "starting_structure": "a calculated one from the Materials Project"}, "values": {"stable_charges": null, "transition_levels": null, "formation_energy_with_fermi_level_at_valence_band_top_eV": null, "formation_energy_with_fermi_level_in_mid_gap_eV": null}, "ground_state": {"method": "r²SCAN", "program": "our DFT code", "energy_above_hull_meV_per_atom": 2, "magnetic_order": "none"}, "notes_on_the_results": {"notes": ["The band edges are HSE06's, by our DFT code, 5.4 eV apart. Aligned by the mean electrostatic potential, HSE06's valence-band top lies 0.61 eV below r²SCAN's, and its conduction-band bottom 0.48 eV above r²SCAN's, whose gap is 4.32 eV with the supercell's settings. Unless it is said below, a deep level stays put while those edges move, so its depth changes by that edge's shift.", "The defect's levels aren't settled, since at a charge of −1 the whole cell rearranged. Started from the same rearrangement, the perfect supercell gains nothing that matters in PBEsol, so the rearrangement is the defect's own, and reaches too far for this cell.", "The study goes on without counting those runs of the defect, so none of the numbers below is settled. As the Fermi level rises through the gap, the defect's charge goes from +1 to 0, then −1. (+1/0) lies 3.54 eV above the valence-band top and 1.87 eV below the conduction-band bottom. (0/−1) lies 3.65 eV above the valence-band top and 1.76 eV below the conduction-band bottom. A missing state could only deepen the donor level.", "At a charge of +1, it has 2 F at 2.05 Å and 5 O at 2.11 to 2.25 Å, where Lu had 2 F at 2.15 Å and 5 O at 2.22 to 2.35 Å. At a charge of 0, with one unpaired electron and 55% of the atoms' spin on one Se, it has 5 O at 1.97 to 2.28 Å and 2 F at 2.09 Å, where Lu had 2 F at 2.15 Å and 5 O at 2.22 to 2.35 Å. At a charge of −1, it has 5 O at 1.88 to 2.33 Å and 2 F at 2.09 to 2.12 Å, where Lu had 2 F at 2.15 Å and 5 O at 2.22 to 2.35 Å, and lies 0.3 Å off the site, and one Se atom has moved 0.9 Å off its site.", "Formation energy, not settled: 0.95 eV with the Fermi level in mid-gap (−1.75 eV at the valence-band top and 0.03 eV at the conduction-band bottom), under the conditions of growth that favour the defect most, with chemical potentials, counted from the elements at 0 K, of −8.80 eV for Zr and −8.64 eV for Lu, in equilibrium with elemental Se, solid LuF₃ (structure by analogy), solid Lu₃(SeO₃)₄F, solid ZrO₂ from the Materials Project and solid Zr(SeO₃)₂ (structure by analogy). Where the energy is below zero, the defect would form until it had moved the Fermi level. These energies put the crystal 2 meV per atom above its competing phases of other formulas, which is within the functional's error, so it is taken as level with them, which narrows the chemical potentials' range or fixes them.", "At a charge of 0 the defect can capture a hole from the valence-band top, which frees 3.54 eV. Its luminescence isn't settled, since its levels aren't, so these numbers are only for information. The atoms then move, by 5.2 amu^½ Å in mass-weighted distance, and give 2.21 eV to phonons, so the emission peaks at 1.33 eV. Of that relaxation, 0.36 eV is the correction for the cell's size, mostly for the ions' polarisation beyond it. The motion and its forces are only those within the cell. By the forces that set off that motion, the phonons' mean energy is 42 meV, and so the Huang–Rhys factor is 53. That makes the band 0.71 eV wide at half its height in the cold, and 0.87 eV at 300 K. The two states' parabolas cross 0.20 eV up, which is the classical barrier to capture without light. Any error in HSE06's gap passes into these energies.", "At a charge of −1 at least one starting structure didn't settle, or rearranged the whole cell, and is left out. Where Zr has a partly filled d or f shell, its levels are less sure, since r²SCAN misplaces such a shell.", "These further numbers aren't settled. Another state at a charge of −1 isn't counted, since the whole cell rearranged. If it is counted, then by r²SCAN's own states, at +1, 0 and −1, (+1/−1) lies 1.91 eV below the conduction-band bottom.", "Another form of this crystal is 1 meV per atom lower, so this one may be unstable to a distortion that this supercell can't hold."], "on_the_method": {"known_error": "Twenty donors' levels were 0.15 eV from measured ones on average, but the seven deeper than 0.1 eV were 0.4 off and the worst 1.4; formation energies were 0.5 eV off for Schottky and Frenkel pairs, nearly all in halides, and a like calculation of neutral oxygen vacancies was 0.8 eV off."}}, "run_times": {"this_property": ["Our DFT code, r²SCAN single point (12 atoms, 48 k-points): 7 s on 4 vCPUs (AMD EPYC).", "Our DFT code, HSE06 single point with band energies (12 atoms, 36 k-points, bands at 2 k-points): 46 s on 16 vCPUs (Intel Xeon).", "Our DFT code, r²SCAN single point with band energies (12 atoms, 112 k-points, bands at 4 k-points): 7 s on 4 vCPUs (AMD EPYC).", "Our DFT code, r²SCAN DFPT Γ-point phonons, permittivity and Born charges with their ground state (12 atoms, 48 k-points, further k-points of its own for the field's response): 30 s on 16 vCPUs (AMD EPYC).", "pydefect, finite-size charge corrections, 14 runs: 2 to 3 s each on 4 vCPUs (AMD EPYC), summing to 32 s.", "Its runs, timed or not, include those on the perfect crystal, and any on an element, but not those behind its hull of competing phases."]}}